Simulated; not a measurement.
{"subject": "A step of wet etching: the Si–O bond of SiF₃–OSi(OH)₂F, attacked in water by HF with H₃O⁺, with 3 further water molecules", "context": "The cluster is a free molecule that stands for one site of SiO₂, with no lattice to hold it. The etchant is met in acidified HF. Clusters and etchants are crossed systematically, so this needn't be a workable etch, and one step's rate isn't a film's etch rate.", "cluster_smiles": "O[Si](O)(F)[O:2][Si:1](F)(F)F", "etchant_smiles": "[FH:3].[OH3+]", "numbered_atoms": "1 is the centre, 2 leaves it, and 3 or an atom like it attacks. Protons on N, O, S and halogens are free to move, so the names are of the starting forms.", "total_charge": 1, "method": {"search": "A learned potential (OrbMol-v2), with a correction for the solvent that we fitted to DFT, searched at random for the complexes, intermediates and saddles, with protons passing directly or by way of the other molecules. It kept only paths on which the named etchant breaks the named bond, though a water may bind the centre too, and which leave the cluster's other bonds whole. So an attack by another of the molecules, on another bond or on a capping group may be faster. Most of that search ran on a quicker network that we taught to copy the potential, which then refined the lowest. All structures are closed shells, so no path by way of radicals, or of the solid's own electrons and holes, was searched.", "structures_and_vibrations": "B3LYP-D4 in PySCF, in a C-PCM continuum of water with SMD's radii (but at least 2 Å for metals), then converged the lowest candidates, followed each saddle downhill to both its ends by relaxations in short steps, and gave the vibrations, by differences of its forces. Its basis is def2-SVP on H to F, and def2-TZVP on heavier atoms without the main groups' f functions, with diffuse functions on N, chalcogens and halogens. Every structure, vibration and energy here is from DFT or beyond. ", "energies": "Final energies are single points by PySCF, in the def2-TZVPD basis with density fitting, in SMD's continuum of water at 25 °C, with SMD18's radii for Br and I and at least 2 Å for each metal. Elements past Kr have def2's scalar-relativistic core potentials, and there is no other relativity, no spin–orbit coupling and no counterpoise correction. The second continuum is C-PCM, with 1.2 times the van der Waals radii (1.32 Å for H, and at least 2.4 Å for metals) and no surface tensions. The values in a vacuum are on the same structures. There most ions with two or more negative charges don't bind their last electrons, which only the basis holds in. CCSD(T) is a composite estimate of its basis limit in a vacuum, with ωB97M-V's solvation energy added: Hartree–Fock in quadruple zeta, MP2's correlation extrapolated from triple and quadruple zeta (both by PySCF), and Psi4's DLPNO-CCSD(T) less its local MP2 in triple zeta, with its normal cut-offs, but for a tight one on pairs and looser ones on triples. The bases are jun-cc-pV(n+d)Z for H, B to F and Al to Cl, cc-pwCVnZ for the d block, and aug-cc-pwCVnZ less its highest diffuse shell for the heavier p block, with core potentials from Cu on. The d block's outer cores and the heavier p block's d shells are correlated, and other cores are frozen. On 14 small reactions of ours, the local approximation was 0.014 eV (0.6% of their mean size) from canonical CCSD(T) on average, and at most 0.04 eV (3%), and bound every complex a little too weakly.", "charges_and_bond_orders": "Charges, Wiberg's bond orders (both in intrinsic atomic orbitals) and frontier levels are ωB97M-V's in SMD. Atoms are numbered by their lines in that point's own structure, and angles are in degrees.", "free_energies": "A free energy adds to each method's energy the zero-point and thermal terms of a rigid rotor and harmonic oscillator, with Grimme's free-rotor entropy for soft modes, at 1 mol/L. Each state is the lowest arrangement that was found for it, with no symmetry number or entropy of conformers, so values are for one bond. Changes of conformer and of hydrogen bonds, the moves of protons away from an intermediate's centre or within the reactants' and products' complexes, and a metal's uptake of water are all taken to be fast.", "barriers_and_rates": "The barrier is the largest rise in free energy along the path, from the separate reactants, their complex, or any intermediate that is reached before that rise's top. B3LYP-D4, with estimated thermal terms, judges which minima off the path are so reached. But where such a minimum seemed deep enough to raise the barrier, and its way in lay within about 30 kJ/mol of that top, ωB97M-V at 25 °C settles it for all methods. Every method's barrier is along the path that is lowest by ωB97M-V, which needn't be its own lowest. Rates are Eyring's, with no tunnelling or recrossing. The continuum is that of pure water at 25 °C at every temperature, which is a rough stand-in for a hot or concentrated bath, and its own entropy is counted in the energy. Bringing molecules together costs a gas's entropy here, so a barrier from the separate reactants probably grows too fast with temperature, by roughly 15 kJ/mol in 100 K, and these rates give no reliable activation energy."}, "known_errors": "These calculations missed their check against measurements, in every method. On 31 measured rates of molecules in water, ωB97M-V's barriers are 13 kJ/mol (17%) off on average, which is over a hundredfold in rate. It orders 49 of 53 clearly different pairs of molecules' rates rightly, but its differences are about as far off as the measured ones are large. Against 19 etch rates of Si, Ge and their compounds, each taken as one site's barrier, it's 27 kJ/mol (30%) off, and orders only 16 of 21 clear pairs rightly, so it doesn't predict selectivities. Its 22 activation energies are 30 kJ/mol (51%) too low on average. No molecule tested an oxidation, fluoride's attack on Si, or any bond of Si or Ge but Si–O, and nothing tested HfO₂, ZrO₂, a low-k film or any III–V compound but AlN. For Si–O bonds, ωB97M-V's barriers are 13 kJ/mol (19%) too high on average for four methylsiloxanes with H₃O⁺ and OH⁻, but 30 (30%) too low against six etch rates of silica. In our own tests, three new searches in place of the one, with an earlier and less thorough way of following them up, moved 102 barriers by 4 kJ/mol (6%) on average, 13 of them by over 10, and by at most 26. Converging and vibrating the structures again in a triple-zeta basis on every atom moved 21 smaller cases' barriers by 1.2 kJ/mol (1.4%) on average, and by at most 4. The forces leave out the grid's response. Adding it, on a finer grid, moved 34 structures' free energies by 0.3 kJ/mol on average (0.4% of a typical barrier), and by at most 3.", "separate_reactants": {"about": "The zero of every level is the cluster alone at 1 mol/L, and the etchant together with its waters at 1 mol/L, each in the continuum. That leaves out the coming together of HF and H₃O⁺ from a dilute bath, whose free energy is +21 kJ/mol by ωB97M-V at 1 mol/L, from three waters round each.", "cluster": {"centre": "Si6", "centre's_charge": 2.17, "centre's_neighbours": [{"atoms": "Si6–O5", "group": "O(Si), which leaves", "length_ang": 1.58, "bond_order": 0.77, "charge": -1.03, "hydrogen_bonds_accepted": 0}, {"atoms": "Si6–F7", "group": "F", "length_ang": 1.582, "bond_order": 0.67, "charge": -0.56, "hydrogen_bonds_accepted": 0, "angle_from_the_leaving_atom": 112}, {"atoms": "Si6–F8", "group": "F", "length_ang": 1.582, "bond_order": 0.67, "charge": -0.56, "hydrogen_bonds_accepted": 0, "angle_from_the_leaving_atom": 112}, {"atoms": "Si6–F9", "group": "F", "length_ang": 1.581, "bond_order": 0.67, "charge": -0.56, "hydrogen_bonds_accepted": 0, "angle_from_the_leaving_atom": 111}], "highest_filled_eV": -12.473, "lowest_empty_eV": 0.453, "imaginary_modes_counted_as_real_per_cm": ["12i"]}, "etchant_with_its_waters": {"molecules": "HF + H₃O⁺ + 3 H₂O", "highest_filled_eV": -12.274, "imaginary_modes_counted_as_real_per_cm": ["30i"]}}, "mechanism": "associative: the centre takes a new group, and the bond breaks afterwards", "lowest_path_found": [{"point": "the reactants' complex", "molecules": "Si₂H₂O₃F₄ + HF + H₃O⁺ + 3 H₂O", "free_energy_at_25_C_kJ_per_mol": {"ωB97M-V": 23.7, "PBE0-D3(BJ)": 22.6, "r²SCAN-D4": 20.8, "LC-ωPBE-D3(BJ)": 26.7, "ωB97M-V in C-PCM": 36.4}, "energy_without_thermal_terms_by_ωB97M-V_kJ_per_mol": -51.0, "centre": "Si6", "centre's_charge": 2.15, "centre's_neighbours": [{"atoms": "Si6–O5", "group": "O(Si), which leaves", "length_ang": 1.578, "bond_order": 0.77, "charge": -1.02, "hydrogen_bonds_accepted": 0}, {"atoms": "Si6–F7", "group": "F", "length_ang": 1.585, "bond_order": 0.66, "charge": -0.57, "hydrogen_bonds_accepted": 0, "angle_from_the_leaving_atom": 111}, {"atoms": "Si6–F8", "group": "F", "length_ang": 1.582, "bond_order": 0.66, "charge": -0.56, "hydrogen_bonds_accepted": 0, "angle_from_the_leaving_atom": 113}, {"atoms": "Si6–F9", "group": "F", "length_ang": 1.58, "bond_order": 0.67, "charge": -0.56, "hydrogen_bonds_accepted": 0, "angle_from_the_leaving_atom": 112}]}, {"point": "saddle 1", "what": "Between the two ends of its descents, Si6–F10 forms and H25 moves from F10 to O14.", "unstable_mode_per_cm": "200i", "that_mode_mostly_changes": ["Si6–F10"], "free_energy_at_25_C_kJ_per_mol": {"ωB97M-V": 41.1, "PBE0-D3(BJ)": 44.8, "r²SCAN-D4": 38.5, "LC-ωPBE-D3(BJ)": 47.0, "ωB97M-V in C-PCM": 61.9}, "energy_without_thermal_terms_by_ωB97M-V_kJ_per_mol": -43.1, "centre": "Si6", "centre's_charge": 2.1, "centre's_neighbours": [{"atoms": "Si6–O5", "group": "O(Si), which leaves", "length_ang": 1.599, "bond_order": 0.74, "charge": -1.02, "hydrogen_bonds_accepted": 0}, {"atoms": "Si6–F7", "group": "F", "length_ang": 1.618, "bond_order": 0.61, "charge": -0.6, "hydrogen_bonds_accepted": 0, "angle_from_the_leaving_atom": 102}, {"atoms": "Si6–F8", "group": "F", "length_ang": 1.593, "bond_order": 0.65, "charge": -0.57, "hydrogen_bonds_accepted": 0, "angle_from_the_leaving_atom": 118}, {"atoms": "Si6–F9", "group": "F", "length_ang": 1.592, "bond_order": 0.65, "charge": -0.57, "hydrogen_bonds_accepted": 0, "angle_from_the_leaving_atom": 117}, {"atoms": "Si6–F10", "group": "F", "length_ang": 2.237, "bond_order": 0.2, "charge": -0.58, "hydrogen_bonds_accepted": 2, "angle_from_the_leaving_atom": 84}], "other_changing_bonds": [{"atoms": "F10–H25", "length_ang": 1.372, "bond_order": 0.23}, {"atoms": "O14–H25", "length_ang": 1.058, "bond_order": 0.59}]}, {"point": "intermediate 1", "what": "an adduct", "molecules": "Si₂H₂O₃F₅⁻ + 2 H₃O⁺ + 2 H₂O", "free_energy_at_25_C_kJ_per_mol": {"ωB97M-V": 16.6, "PBE0-D3(BJ)": 20.8, "r²SCAN-D4": 18.4, "LC-ωPBE-D3(BJ)": 21.7, "ωB97M-V in C-PCM": 39.3}, "energy_without_thermal_terms_by_ωB97M-V_kJ_per_mol": -69.0, "centre": "Si6", "centre's_charge": 2.07, "centre's_neighbours": [{"atoms": "Si6–O5", "group": "O(Si), which leaves", "length_ang": 1.648, "bond_order": 0.66, "charge": -1.03, "hydrogen_bonds_accepted": 0}, {"atoms": "Si6–F7", "group": "F", "length_ang": 1.649, "bond_order": 0.57, "charge": -0.58, "hydrogen_bonds_accepted": 1, "angle_from_the_leaving_atom": 116}, {"atoms": "Si6–F8", "group": "F", "length_ang": 1.624, "bond_order": 0.62, "charge": -0.59, "hydrogen_bonds_accepted": 0, "angle_from_the_leaving_atom": 122}, {"atoms": "Si6–F9", "group": "F", "length_ang": 1.672, "bond_order": 0.55, "charge": -0.63, "hydrogen_bonds_accepted": 0, "angle_from_the_leaving_atom": 94}, {"atoms": "Si6–F10", "group": "F", "length_ang": 1.721, "bond_order": 0.48, "charge": -0.59, "hydrogen_bonds_accepted": 1, "angle_from_the_leaving_atom": 90}]}, {"point": "saddle 2", "what": "Between the two ends of its descents, Si6–O13 forms.", "unstable_mode_per_cm": "53i", "that_mode_mostly_changes": ["Si6–O13"], "free_energy_at_25_C_kJ_per_mol": {"ωB97M-V": 40.6, "PBE0-D3(BJ)": 52.3, "r²SCAN-D4": 42.5, "LC-ωPBE-D3(BJ)": 48.6, "ωB97M-V in C-PCM": 62.6}, "energy_without_thermal_terms_by_ωB97M-V_kJ_per_mol": -46.6, "centre": "Si6", "centre's_charge": 2.03, "centre's_neighbours": [{"atoms": "Si6–O5", "group": "O(Si), which leaves", "length_ang": 1.692, "bond_order": 0.61, "charge": -1.03, "hydrogen_bonds_accepted": 0}, {"atoms": "Si6–F7", "group": "F", "length_ang": 1.629, "bond_order": 0.59, "charge": -0.61, "hydrogen_bonds_accepted": 0, "angle_from_the_leaving_atom": 103}, {"atoms": "Si6–F8", "group": "F", "length_ang": 1.669, "bond_order": 0.55, "charge": -0.62, "hydrogen_bonds_accepted": 0, "angle_from_the_leaving_atom": 91}, {"atoms": "Si6–F9", "group": "F", "length_ang": 1.715, "bond_order": 0.48, "charge": -0.58, "hydrogen_bonds_accepted": 1, "angle_from_the_leaving_atom": 88}, {"atoms": "Si6–F10", "group": "F", "length_ang": 1.651, "bond_order": 0.58, "charge": -0.61, "hydrogen_bonds_accepted": 0, "angle_from_the_leaving_atom": 155}, {"atoms": "Si6–O13", "group": "OH₂", "length_ang": 2.572, "bond_order": 0.11, "charge": -0.67, "hydrogen_bonds_accepted": 1, "angle_from_the_leaving_atom": 77}]}, {"point": "intermediate 2", "what": "an adduct", "molecules": "Si₂H₄O₄F₅⁻ + 2 H₃O⁺ + H₂O", "free_energy_at_25_C_kJ_per_mol": {"ωB97M-V": 31.7, "PBE0-D3(BJ)": 45.6, "r²SCAN-D4": 34.8, "LC-ωPBE-D3(BJ)": 38.2, "ωB97M-V in C-PCM": 54.9}, "energy_without_thermal_terms_by_ωB97M-V_kJ_per_mol": -57.3, "centre": "Si6", "centre's_charge": 1.99, "centre's_neighbours": [{"atoms": "Si6–O5", "group": "O(Si), which leaves", "length_ang": 1.706, "bond_order": 0.56, "charge": -1.03, "hydrogen_bonds_accepted": 0}, {"atoms": "Si6–F7", "group": "F", "length_ang": 1.664, "bond_order": 0.55, "charge": -0.63, "hydrogen_bonds_accepted": 0, "angle_from_the_leaving_atom": 96}, {"atoms": "Si6–F8", "group": "F", "length_ang": 1.671, "bond_order": 0.54, "charge": -0.63, "hydrogen_bonds_accepted": 0, "angle_from_the_leaving_atom": 170}, {"atoms": "Si6–F9", "group": "F", "length_ang": 1.73, "bond_order": 0.47, "charge": -0.58, "hydrogen_bonds_accepted": 1, "angle_from_the_leaving_atom": 91}, {"atoms": "Si6–F10", "group": "F", "length_ang": 1.733, "bond_order": 0.46, "charge": -0.58, "hydrogen_bonds_accepted": 1, "angle_from_the_leaving_atom": 91}, {"atoms": "Si6–O14", "group": "OH₂", "length_ang": 1.914, "bond_order": 0.38, "charge": -0.68, "hydrogen_bonds_accepted": 0, "angle_from_the_leaving_atom": 85}], "imaginary_modes_counted_as_real_per_cm": ["37i"]}, {"point": "saddle 3", "what": "Between the two ends of its descents, H24 moves from O12 to O5.", "unstable_mode_per_cm": "429i", "that_mode_mostly_changes": ["O12–H24", "O5–H24"], "free_energy_at_25_C_kJ_per_mol": {"ωB97M-V": 17.6, "PBE0-D3(BJ)": 31.4, "r²SCAN-D4": 16.2, "LC-ωPBE-D3(BJ)": 21.1, "ωB97M-V in C-PCM": 43.8}, "energy_without_thermal_terms_by_ωB97M-V_kJ_per_mol": -51.0, "note": "By ωB97M-V, with the thermal terms, it lies under a neighbouring minimum, and so is no barrier from that side.", "centre": "Si6", "centre's_charge": 2.0, "centre's_neighbours": [{"atoms": "Si6–O5", "group": "OH(Si), which leaves", "length_ang": 1.847, "bond_order": 0.43, "charge": -0.91, "hydrogen_bonds_accepted": 0}, {"atoms": "Si6–F7", "group": "F", "length_ang": 1.69, "bond_order": 0.51, "charge": -0.58, "hydrogen_bonds_accepted": 1, "angle_from_the_leaving_atom": 89}, {"atoms": "Si6–F8", "group": "F", "length_ang": 1.676, "bond_order": 0.52, "charge": -0.61, "hydrogen_bonds_accepted": 0, "angle_from_the_leaving_atom": 87}, {"atoms": "Si6–F9", "group": "F", "length_ang": 1.655, "bond_order": 0.56, "charge": -0.62, "hydrogen_bonds_accepted": 0, "angle_from_the_leaving_atom": 177}, {"atoms": "Si6–F10", "group": "F", "length_ang": 1.656, "bond_order": 0.54, "charge": -0.63, "hydrogen_bonds_accepted": 0, "angle_from_the_leaving_atom": 88}, {"atoms": "Si6–O13", "group": "OH₂", "length_ang": 1.919, "bond_order": 0.38, "charge": -0.66, "hydrogen_bonds_accepted": 0, "angle_from_the_leaving_atom": 88}], "other_changing_bonds": [{"atoms": "O5–H24", "length_ang": 1.192, "bond_order": 0.42}, {"atoms": "O12–H24", "length_ang": 1.228, "bond_order": 0.4}], "other_imaginary_modes_counted_as_real_per_cm": ["56i"]}, {"point": "intermediate 3", "what": "an adduct", "molecules": "Si₂H₅O₄F₅ + H₃O⁺ + 2 H₂O", "free_energy_at_25_C_kJ_per_mol": {"ωB97M-V": 24.6, "PBE0-D3(BJ)": 39.2, "r²SCAN-D4": 29.2, "LC-ωPBE-D3(BJ)": 31.5, "ωB97M-V in C-PCM": 44.4}, "energy_without_thermal_terms_by_ωB97M-V_kJ_per_mol": -63.8, "centre": "Si6", "centre's_charge": 2.02, "centre's_neighbours": [{"atoms": "Si6–O5", "group": "OH(Si), which leaves", "length_ang": 1.959, "bond_order": 0.34, "charge": -0.84, "hydrogen_bonds_accepted": 0}, {"atoms": "Si6–F7", "group": "F", "length_ang": 1.67, "bond_order": 0.52, "charge": -0.62, "hydrogen_bonds_accepted": 0, "angle_from_the_leaving_atom": 83}, {"atoms": "Si6–F8", "group": "F", "length_ang": 1.651, "bond_order": 0.56, "charge": -0.62, "hydrogen_bonds_accepted": 0, "angle_from_the_leaving_atom": 176}, {"atoms": "Si6–F9", "group": "F", "length_ang": 1.661, "bond_order": 0.54, "charge": -0.63, "hydrogen_bonds_accepted": 0, "angle_from_the_leaving_atom": 86}, {"atoms": "Si6–F10", "group": "F", "length_ang": 1.657, "bond_order": 0.56, "charge": -0.62, "hydrogen_bonds_accepted": 0, "angle_from_the_leaving_atom": 89}, {"atoms": "Si6–O13", "group": "OH₂", "length_ang": 1.881, "bond_order": 0.41, "charge": -0.68, "hydrogen_bonds_accepted": 0, "angle_from_the_leaving_atom": 87}]}, {"point": "saddle 4", "what": "Between the two ends of its descents, Si6–O5 breaks.", "unstable_mode_per_cm": "52i", "that_mode_mostly_changes": ["O5–Si6"], "free_energy_at_25_C_kJ_per_mol": {"ωB97M-V": 29.2, "PBE0-D3(BJ)": 41.5, "r²SCAN-D4": 33.7, "LC-ωPBE-D3(BJ)": 38.3, "ωB97M-V in C-PCM": 47.3}, "energy_without_thermal_terms_by_ωB97M-V_kJ_per_mol": -53.2, "centre": "Si6", "centre's_charge": 2.08, "centre's_neighbours": [{"atoms": "Si6–O5", "group": "OH(Si), which leaves", "length_ang": 2.979, "bond_order": 0.04, "charge": -0.89, "hydrogen_bonds_accepted": 0}, {"atoms": "Si6–F7", "group": "F", "length_ang": 1.636, "bond_order": 0.58, "charge": -0.59, "hydrogen_bonds_accepted": 0, "angle_from_the_leaving_atom": 70}, {"atoms": "Si6–F8", "group": "F", "length_ang": 1.611, "bond_order": 0.61, "charge": -0.59, "hydrogen_bonds_accepted": 0, "angle_from_the_leaving_atom": 176}, {"atoms": "Si6–F9", "group": "F", "length_ang": 1.625, "bond_order": 0.6, "charge": -0.6, "hydrogen_bonds_accepted": 0, "angle_from_the_leaving_atom": 71}, {"atoms": "Si6–F10", "group": "F", "length_ang": 1.65, "bond_order": 0.58, "charge": -0.61, "hydrogen_bonds_accepted": 0, "angle_from_the_leaving_atom": 86}, {"atoms": "Si6–O13", "group": "OH₂", "length_ang": 1.832, "bond_order": 0.46, "charge": -0.7, "hydrogen_bonds_accepted": 0, "angle_from_the_leaving_atom": 85}], "other_imaginary_modes_counted_as_real_per_cm": ["20i"]}, {"point": "the products' complex", "molecules": "SiH₂OF₄ + SiH₃O₃F + H₃O⁺ + 2 H₂O", "free_energy_at_25_C_kJ_per_mol": {"ωB97M-V": 23.6, "PBE0-D3(BJ)": 31.3, "r²SCAN-D4": 26.9, "LC-ωPBE-D3(BJ)": 31.6, "ωB97M-V in C-PCM": 42.4}, "energy_without_thermal_terms_by_ωB97M-V_kJ_per_mol": -58.9, "centre": "Si6", "centre's_charge": 2.09, "centre's_neighbours": [{"atoms": "Si6–O5", "group": "OH(Si), which leaves", "length_ang": 3.874, "bond_order": 0, "charge": -0.88, "hydrogen_bonds_accepted": 1}, {"atoms": "Si6–F7", "group": "F", "length_ang": 1.624, "bond_order": 0.6, "charge": -0.58, "hydrogen_bonds_accepted": 1}, {"atoms": "Si6–F8", "group": "F", "length_ang": 1.614, "bond_order": 0.62, "charge": -0.59, "hydrogen_bonds_accepted": 0}, {"atoms": "Si6–F9", "group": "F", "length_ang": 1.615, "bond_order": 0.62, "charge": -0.59, "hydrogen_bonds_accepted": 0}, {"atoms": "Si6–F10", "group": "F", "length_ang": 1.65, "bond_order": 0.58, "charge": -0.62, "hydrogen_bonds_accepted": 0}, {"atoms": "Si6–O13", "group": "OH₂", "length_ang": 1.843, "bond_order": 0.45, "charge": -0.7, "hydrogen_bonds_accepted": 0}]}], "barrier": {"at_25_C_kJ_per_mol": {"ωB97M-V": 41.1, "PBE0-D3(BJ)": 52.3, "r²SCAN-D4": 42.5, "LC-ωPBE-D3(BJ)": 48.6, "ωB97M-V in C-PCM": 62.6}, "range_over_the_methods_kJ_per_mol": 21.5, "that_range_as_percent_of_ωB97M-V's_barrier": 52, "by_ωB97M-V_it_runs": "from the separate reactants to saddle 1", "its_parts_by_ωB97M-V_kJ_per_mol": {"energy_in_a_vacuum": 9.1, "the_continuum": -52.1, "zero_point_energy": 21.5, "thermal_enthalpy": -3.7, "minus_T_times_entropy": 66.3}, "the_same_rise_by_the_structures'_B3LYP-D4_kJ_per_mol": 28.1}, "rates": [{"celsius": 25, "barrier_by_ωB97M-V_kJ_per_mol": 41.1, "log10_of_the_rate_per_second_with_1_mol_per_L_of_etchant_with_its_parts_together": {"ωB97M-V": 5.6, "PBE0-D3(BJ)": 3.6, "r²SCAN-D4": 5.3, "LC-ωPBE-D3(BJ)": 4.3, "ωB97M-V in C-PCM": 1.8}}, {"celsius": 80, "barrier_by_ωB97M-V_kJ_per_mol": 53.4, "log10_of_the_rate_per_second_with_1_mol_per_L_of_etchant_with_its_parts_together": {"ωB97M-V": 5.0, "PBE0-D3(BJ)": 3.3, "r²SCAN-D4": 4.7, "LC-ωPBE-D3(BJ)": 3.8, "ωB97M-V in C-PCM": 1.7}}], "another_path": {"mechanism": "associative: the centre takes a new group, and the bond breaks afterwards", "points": ["the reactants' complex", "saddle 1", "intermediate 1", {"point": "saddle 5", "what": "Between the two ends of its descents, H24 moves from O14 to O5.", "unstable_mode_per_cm": "533i", "that_mode_mostly_changes": ["O14–H24", "O5–H24"], "free_energy_at_25_C_kJ_per_mol": {"ωB97M-V": 35.7, "PBE0-D3(BJ)": 39.1, "r²SCAN-D4": 31.6, "LC-ωPBE-D3(BJ)": 39.9, "ωB97M-V in C-PCM": 56.8}, "energy_without_thermal_terms_by_ωB97M-V_kJ_per_mol": -37.0, "note": "By ωB97M-V, with the thermal terms, it lies under a neighbouring minimum, and so is no barrier from that side.", "centre": "Si6", "centre's_charge": 2.09, "centre's_neighbours": [{"atoms": "Si6–O5", "group": "OH(Si), which leaves", "length_ang": 1.831, "bond_order": 0.46, "charge": -0.92, "hydrogen_bonds_accepted": 0}, {"atoms": "Si6–F7", "group": "F", "length_ang": 1.631, "bond_order": 0.59, "charge": -0.57, "hydrogen_bonds_accepted": 1, "angle_from_the_leaving_atom": 88}, {"atoms": "Si6–F8", "group": "F", "length_ang": 1.613, "bond_order": 0.62, "charge": -0.58, "hydrogen_bonds_accepted": 0, "angle_from_the_leaving_atom": 88}, {"atoms": "Si6–F9", "group": "F", "length_ang": 1.624, "bond_order": 0.6, "charge": -0.58, "hydrogen_bonds_accepted": 0, "angle_from_the_leaving_atom": 87}, {"atoms": "Si6–F10", "group": "F", "length_ang": 1.649, "bond_order": 0.58, "charge": -0.61, "hydrogen_bonds_accepted": 0, "angle_from_the_leaving_atom": 179}], "other_changing_bonds": [{"atoms": "O5–H24", "length_ang": 1.204, "bond_order": 0.41}, {"atoms": "O14–H24", "length_ang": 1.22, "bond_order": 0.4}]}, {"point": "intermediate 4", "what": "an adduct", "molecules": "Si₂H₃O₃F₅ + H₃O⁺ + 3 H₂O", "free_energy_at_25_C_kJ_per_mol": {"ωB97M-V": 36.3, "PBE0-D3(BJ)": 42.8, "r²SCAN-D4": 36.9, "LC-ωPBE-D3(BJ)": 44.0, "ωB97M-V in C-PCM": 55.8}, "energy_without_thermal_terms_by_ωB97M-V_kJ_per_mol": -46.1, "centre": "Si6", "centre's_charge": 2.1, "centre's_neighbours": [{"atoms": "Si6–O5", "group": "OH(Si), which leaves", "length_ang": 1.887, "bond_order": 0.4, "charge": -0.85, "hydrogen_bonds_accepted": 0}, {"atoms": "Si6–F7", "group": "F", "length_ang": 1.61, "bond_order": 0.62, "charge": -0.57, "hydrogen_bonds_accepted": 0, "angle_from_the_leaving_atom": 86}, {"atoms": "Si6–F8", "group": "F", "length_ang": 1.641, "bond_order": 0.59, "charge": -0.61, "hydrogen_bonds_accepted": 0, "angle_from_the_leaving_atom": 179}, {"atoms": "Si6–F9", "group": "F", "length_ang": 1.607, "bond_order": 0.63, "charge": -0.58, "hydrogen_bonds_accepted": 0, "angle_from_the_leaving_atom": 86}, {"atoms": "Si6–F10", "group": "F", "length_ang": 1.624, "bond_order": 0.6, "charge": -0.57, "hydrogen_bonds_accepted": 1, "angle_from_the_leaving_atom": 87}]}, {"point": "saddle 6", "what": "Between the two ends of its descents, Si6–O5 breaks.", "unstable_mode_per_cm": "46i", "that_mode_mostly_changes": ["O5–Si6"], "free_energy_at_25_C_kJ_per_mol": {"ωB97M-V": 37.6, "PBE0-D3(BJ)": 48.6, "r²SCAN-D4": 40.9, "LC-ωPBE-D3(BJ)": 49.1, "ωB97M-V in C-PCM": 39.9}, "energy_without_thermal_terms_by_ωB97M-V_kJ_per_mol": -32.7, "centre": "Si6", "centre's_charge": 2.14, "centre's_neighbours": [{"atoms": "Si6–O5", "group": "OH(Si), which leaves", "length_ang": 2.388, "bond_order": 0.17, "charge": -0.89, "hydrogen_bonds_accepted": 0}, {"atoms": "Si6–F7", "group": "F", "length_ang": 1.599, "bond_order": 0.64, "charge": -0.58, "hydrogen_bonds_accepted": 0, "angle_from_the_leaving_atom": 179}, {"atoms": "Si6–F8", "group": "F", "length_ang": 1.583, "bond_order": 0.66, "charge": -0.56, "hydrogen_bonds_accepted": 0, "angle_from_the_leaving_atom": 80}, {"atoms": "Si6–F9", "group": "F", "length_ang": 1.579, "bond_order": 0.66, "charge": -0.56, "hydrogen_bonds_accepted": 0, "angle_from_the_leaving_atom": 78}, {"atoms": "Si6–F10", "group": "F", "length_ang": 1.581, "bond_order": 0.66, "charge": -0.56, "hydrogen_bonds_accepted": 0, "angle_from_the_leaving_atom": 78}]}, "the products' complex"], "barrier_at_25_C_kJ_per_mol": {"ωB97M-V": 41.1, "PBE0-D3(BJ)": 48.6, "r²SCAN-D4": 40.9, "LC-ωPBE-D3(BJ)": 49.1, "ωB97M-V in C-PCM": 61.9}}, "net_reaction": {"about": "That bond's reaction with the neutral reagent, between separate molecules in the continuum with no explicit water, each at 1 mol/L but for water, which is pure. Against eight measured equilibria, ωB97M-V's net reactions are 28 kJ/mol (109%) too favourable for the four in which HF replaces a borate's OH, and 6 (47%) off on average for the rest. Against the NBS tables (Wagman et al., J. Phys. Chem. Ref. Data 11, Suppl. 2, 1982), ωB97M-V in SMD hydrates a lone HF 14 kJ/mol (43%) too weakly, and a water 4 kJ/mol (16%) too strongly, which by itself makes the side with HF too high.", "smiles": "F + O[Si](O)(F)O[Si](F)(F)F >> F[Si](F)(F)F + O[Si](O)(O)F", "free_energy_at_25_C_kJ_per_mol": {"ωB97M-V": -16.0, "PBE0-D3(BJ)": -14.4, "r²SCAN-D4": -19.0, "LC-ωPBE-D3(BJ)": -12.2, "CCSD(T)": -15.8, "ωB97M-V in C-PCM": -12.6}, "energy_without_thermal_terms_by_ωB97M-V_kJ_per_mol": -7.9}, "other_saddles_or_held_points": {"about": "These are the structures' own B3LYP-D4 energies, with no thermal terms, above the reactants' complex. None is on the paths above.", "list": [{"between": ["intermediate 3", "an adduct"], "is_a_saddle": true, "energy_kJ_per_mol": 30.0, "changing_bonds_ang": ["O–H 1.21", "O–H 1.21"]}, {"between": ["the products' complex", "an adduct"], "is_a_saddle": true, "energy_kJ_per_mol": 43.1, "changing_bonds_ang": ["O–Si 2.88"]}]}, "starts_in_the_search": 9910, "series": ["SiF₃ bound to another Si through O, in which what changes is the group that leaves", "SiF₃–OSi(OH)₂F with each etchant"], "structures_ang": {"the separate cluster": ["O -1.626 -0.254 -1.285", "Si -0.560 0.776 -0.657", "O 0.431 1.344 -1.794", "F -1.292 1.997 0.077", "O 0.223 -0.018 0.522", "Si 0.811 -1.156 1.448", "F -0.215 -2.343 1.649", "F 2.135 -1.773 0.841", "F 1.168 -0.588 2.879", "H -2.148 -0.030 -2.071", "H 1.074 2.046 -1.608"], "the reactants' complex": ["O -0.743 0.943 -2.153", "Si -1.513 1.019 -0.746", "O -0.765 1.879 0.405", "F -2.924 1.721 -1.003", "O -1.844 -0.462 -0.154", "Si -2.051 -2.012 0.062", "F -3.283 -2.537 -0.786", "F -0.803 -2.868 -0.396", "F -2.367 -2.357 1.572", "F 0.483 -1.329 1.884", "O 1.064 -1.061 -2.323", "O 1.900 2.090 0.164", "O 2.035 -0.514 0.024", "O -0.617 0.555 2.813", "H -0.078 0.223 -2.308", "H 0.209 2.059 0.309", "H 2.234 2.555 -0.621", "H 0.654 -1.940 -2.395", "H -0.732 1.169 2.047", "H 1.718 -1.015 -3.040", "H 1.413 -0.859 0.740", "H 1.671 -0.779 -0.888", "H 2.033 0.500 0.076", "H -0.063 1.023 3.459", "H 0.004 -0.485 2.335", "H 2.364 2.483 0.922"], "saddle 1": ["O -1.077 1.175 -1.879", "Si -1.540 1.120 -0.341", "O -0.507 1.859 0.685", "F -2.923 1.911 -0.223", "O -1.823 -0.389 0.169", "Si -1.726 -1.951 0.497", "F -3.137 -2.497 -0.079", "F -0.751 -2.850 -0.386", "F -1.908 -2.394 2.015", "F 0.267 -1.405 1.352", "O 0.603 -0.825 -2.626", "O 2.062 1.926 -0.054", "O 1.929 -0.675 -0.390", "O 0.118 0.506 2.828", "H -0.485 0.464 -2.236", "H 0.433 2.004 0.380", "H 2.301 2.416 -0.859", "H 0.148 -1.674 -2.758", "H -0.587 0.409 3.495", "H 1.124 -0.679 -3.434", "H 2.052 0.320 -0.253", "H 1.287 -1.004 0.332", "H 1.458 -0.788 -1.284", "H -0.191 1.177 2.137", "H 0.201 -0.393 2.276", "H 2.672 2.238 0.636"], "intermediate 1": ["O -0.532 2.190 0.037", "Si -1.577 1.285 -0.860", "O -2.795 0.665 -0.010", "F -2.267 2.273 -1.917", "O -0.691 0.173 -1.594", "Si 0.593 -0.205 -2.555", "F 2.073 0.286 -2.020", "F 0.417 -1.114 -3.889", "F 0.471 1.187 -3.473", "F 0.835 -1.663 -1.672", "O -2.171 -1.588 1.367", "O 1.963 1.604 0.416", "O 0.328 -1.995 0.838", "O 1.834 -0.290 2.154", "H -0.864 2.912 0.595", "H -2.630 -0.148 0.531", "H 2.230 1.194 -0.439", "H -2.319 -1.513 2.326", "H -2.713 -2.345 1.082", "H -0.659 -1.830 1.044", "H 0.994 1.898 0.304", "H 1.965 0.860 1.124", "H 0.892 -1.340 1.362", "H 0.495 -1.846 -0.138", "H 1.434 0.022 2.985", "H 2.694 -0.673 2.402"], "saddle 2": ["O -1.711 -0.592 1.940", "Si -1.742 -1.122 0.397", "O -0.781 -2.422 0.149", "F -3.244 -1.561 0.037", "O -1.214 0.036 -0.558", "Si -1.353 1.701 -0.822", "F -2.116 1.777 -2.259", "F -2.705 1.777 0.154", "F 0.229 1.657 -1.482", "F -1.067 3.297 -0.507", "O 1.782 -1.664 -0.254", "O 2.122 0.468 1.192", "O -0.124 1.595 1.435", "O 1.400 -0.394 -2.407", "H -1.808 -1.196 2.692", "H -1.001 -3.291 0.522", "H 1.999 -0.386 0.647", "H 0.928 0.434 -2.071", "H 0.917 -2.109 -0.061", "H 1.627 -0.970 -1.573", "H 2.734 1.048 0.702", "H -0.680 0.977 1.959", "H -0.105 2.436 1.921", "H 1.204 0.962 1.286", "H 2.479 -2.339 -0.201", "H 2.231 -0.119 -2.838"], "intermediate 2": ["O -0.810 -2.090 1.868", "Si -1.093 -0.575 1.287", "O -2.366 -0.514 0.269", "F -1.430 0.349 2.556", "O 0.182 -0.116 0.499", "Si 1.757 0.461 0.188", "F 2.252 0.443 1.776", "F 3.221 1.022 -0.391", "F 1.210 2.098 0.316", "F 2.320 -1.158 -0.065", "O -1.474 0.864 -1.933", "O 1.397 -3.174 1.127", "O -0.985 2.951 -0.618", "O 1.211 0.466 -1.647", "H -1.451 -2.572 2.415", "H -3.274 -0.689 0.562", "H 1.817 -2.398 0.617", "H -1.269 2.157 -1.234", "H -0.093 2.683 -0.221", "H -1.954 0.887 -2.777", "H 1.252 -3.910 0.501", "H 0.485 -2.844 1.455", "H -1.980 0.288 -1.314", "H -0.851 3.747 -1.165", "H 0.238 0.557 -1.831", "H 1.689 1.070 -2.239"], "saddle 3": ["O -0.765 2.570 -0.213", "Si -1.142 1.256 0.645", "O -2.391 0.496 -0.065", "F -1.538 1.673 2.139", "O 0.016 0.094 0.718", "Si 1.823 0.343 1.007", "F 2.014 0.709 -0.632", "F 1.434 1.917 1.430", "F 3.424 0.583 1.351", "F 2.012 -1.287 0.786", "O 0.839 -0.627 -2.554", "O -0.641 -2.185 0.238", "O 1.523 -0.081 2.855", "O -1.610 -0.676 -2.469", "H 0.004 3.100 0.052", "H -3.275 0.894 -0.104", "H -1.602 -2.238 0.089", "H 1.166 -1.542 -2.487", "H 1.253 -0.109 -1.810", "H -0.261 -0.632 -2.479", "H -0.227 -2.471 -0.596", "H 1.102 -0.933 3.065", "H 1.099 0.598 3.410", "H -0.311 -1.025 0.470", "H -1.979 -0.283 -1.644", "H -1.966 -0.146 -3.201"], "intermediate 3": ["O 0.843 -2.202 0.030", "Si -0.419 -1.792 0.965", "O -0.363 -2.307 2.486", "F -1.754 -2.427 0.362", "O -0.614 -0.156 0.795", "Si 0.244 1.231 1.878", "F 1.382 0.040 2.154", "F 1.053 2.409 2.706", "F -0.921 2.249 1.276", "F -0.690 0.752 3.160", "O 1.745 -0.156 -1.489", "O -2.136 0.682 -1.119", "O 1.250 1.659 0.347", "O -0.260 0.480 -2.900", "H 1.238 -3.088 0.062", "H 0.346 -2.000 3.074", "H -2.461 1.590 -0.994", "H 2.617 -0.194 -1.915", "H 0.585 0.182 -2.371", "H 1.590 -1.022 -1.040", "H -2.923 0.134 -1.283", "H 0.934 2.438 -0.141", "H 1.497 0.961 -0.335", "H -1.264 0.186 0.087", "H -1.038 0.561 -2.245", "H -0.481 -0.210 -3.553"], "saddle 4": ["O -0.189 -2.287 -0.668", "Si -1.381 -2.137 0.442", "O -0.979 -2.684 1.911", "F -2.610 -3.074 0.021", "O -1.816 -0.581 0.339", "Si -0.080 1.193 1.985", "F 0.683 -0.223 1.686", "F 0.928 2.145 2.806", "F -1.428 1.997 1.567", "F -0.843 0.527 3.288", "O 0.754 -0.395 -2.203", "O -0.899 1.587 -1.804", "O 0.578 1.778 0.379", "O 2.678 0.609 -0.753", "H 0.395 -3.063 -0.659", "H -0.287 -2.211 2.402", "H -0.932 2.321 -2.440", "H 0.386 -1.154 -1.646", "H 3.333 1.178 -1.191", "H 1.574 -0.055 -1.713", "H -1.820 1.312 -1.656", "H -0.049 1.809 -0.404", "H 1.432 1.375 0.044", "H -2.687 -0.290 0.649", "H 0.074 0.355 -2.153", "H 3.187 -0.032 -0.228"], "the products' complex": ["O -0.305 -2.317 -0.811", "Si -1.591 -2.194 0.190", "O -1.280 -2.466 1.753", "F -2.640 -3.344 -0.185", "O -2.221 -0.735 -0.154", "Si 0.155 1.379 2.059", "F 0.412 -0.153 1.586", "F 1.436 2.184 2.619", "F -1.266 2.082 1.750", "F -0.324 0.915 3.568", "O 0.920 -0.384 -2.133", "O -0.968 1.264 -1.562", "O 0.657 1.953 0.381", "O 2.778 0.746 -0.676", "H 0.199 -3.147 -0.850", "H -0.652 -1.873 2.198", "H -1.472 1.851 -2.148", "H 0.536 -1.169 -1.635", "H 3.443 1.265 -1.159", "H 1.703 -0.025 -1.598", "H -1.598 0.624 -1.155", "H -0.012 1.806 -0.358", "H 1.528 1.598 0.038", "H -2.907 -0.359 0.421", "H 0.191 0.326 -2.071", "H 3.276 0.174 -0.067"], "saddle 5": ["O -1.482 0.388 -1.883", "Si -1.428 1.079 -0.412", "O -0.380 2.291 -0.397", "F -2.869 1.684 -0.077", "O -1.048 -0.012 0.775", "Si -1.579 -1.752 0.977", "F -0.095 -2.204 0.473", "F -1.756 -1.463 2.553", "F -2.761 -1.433 -0.090", "F -2.067 -3.321 1.121", "O 0.933 -0.429 -3.003", "O 2.128 1.549 0.241", "O 1.987 -0.832 -0.781", "O 0.520 0.725 2.470", "H -2.171 -0.264 -2.091", "H 0.584 2.122 -0.236", "H 2.928 2.075 0.076", "H 0.019 -0.154 -2.764", "H 0.889 -0.030 2.966", "H 0.839 -1.237 -3.533", "H 2.096 0.089 -0.359", "H 1.327 -1.324 -0.245", "H 1.559 -0.692 -1.745", "H -0.282 0.353 1.629", "H 0.086 1.301 3.126", "H 2.022 1.491 1.209"], "intermediate 4": ["O -1.530 0.182 -1.866", "Si -1.561 0.947 -0.457", "O -0.623 2.241 -0.289", "F -3.065 1.424 -0.236", "O -1.193 -0.120 0.791", "Si -1.585 -1.958 0.962", "F -2.881 -1.649 0.059", "F -1.942 -3.555 1.094", "F -1.586 -1.710 2.550", "F -0.147 -2.249 0.266", "O 0.870 -0.252 -3.055", "O 1.894 1.504 0.464", "O 1.963 -0.718 -0.769", "O 0.361 0.757 2.601", "H -0.678 0.025 -2.347", "H 0.344 2.133 -0.110", "H 2.704 2.037 0.514", "H 0.908 -0.995 -3.681", "H -0.038 1.454 3.149", "H 1.231 0.515 -3.533", "H 1.994 0.187 -0.262", "H 1.311 -1.292 -0.309", "H 1.586 -0.543 -1.704", "H -0.588 0.246 1.558", "H 0.648 0.066 3.223", "H 1.601 1.323 1.387"], "saddle 6": ["O -0.836 2.578 2.220", "Si -0.349 1.059 1.977", "O -1.647 0.143 1.614", "F 0.340 0.485 3.308", "O 0.723 0.903 0.771", "Si 0.514 1.724 -1.462", "F 0.349 2.247 -2.963", "F 1.569 2.747 -0.876", "F 1.095 0.273 -1.687", "F -0.948 1.922 -0.893", "O -1.542 -1.588 -0.401", "O 2.583 -0.930 0.827", "O -1.711 -0.304 -2.628", "O 0.735 -2.675 -0.280", "H -0.216 3.265 2.512", "H -2.456 0.158 2.150", "H 2.950 -1.153 1.698", "H -0.596 -2.023 -0.339", "H -1.632 -0.933 0.348", "H -1.620 -1.081 -1.288", "H -1.710 -0.904 -3.391", "H 3.350 -0.734 0.264", "H -2.545 0.189 -2.697", "H 1.468 0.229 0.833", "H 1.423 -2.105 0.139", "H 0.711 -3.491 0.244"]}, "run_times": ["search by a learned potential (OrbMol-v2) plus a model of solvation (26 atoms): 595 s on 32 vCPUs (AMD EPYC).", "convergence of saddles, with the descents to their ends, by B3LYP-D4 in C-PCM water, in PySCF, 8 runs (26 atoms): 462 to 1,298 s each on 8 vCPUs (AMD EPYC).", "relaxation of the lowest candidates by B3LYP-D4 in C-PCM water, in PySCF, 7 runs (26 atoms): 261 to 626 s each on 8 vCPUs (AMD EPYC, Intel Xeon).", "vibrations by B3LYP-D4 in C-PCM water, in PySCF, 13 runs (26 atoms): 436 to 927 s each on 32 vCPUs (AMD EPYC, Intel Xeon).", "def2-TZVPD single points in PySCF, in four functionals in SMD water, and in ωB97M-V also in C-PCM and a vacuum, 15 runs (26 atoms): 517 to 839 s each on 8 vCPUs (AMD EPYC, Intel Xeon).", "search by a learned potential (OrbMol-v2) plus a model of solvation, 3 runs (11 to 15 atoms): 83 to 392 s each on 16 vCPUs (AMD EPYC, Intel Xeon).", "relaxation of the lowest candidates by B3LYP-D4 in C-PCM water, in PySCF, 9 runs (2 to 15 atoms): 12 to 410 s each on 4 vCPUs (AMD EPYC, Intel Xeon).", "vibrations by B3LYP-D4 in C-PCM water, in PySCF (11 atoms): 98 s on 16 vCPUs (AMD EPYC).", "vibrations by B3LYP-D4 in C-PCM water, in PySCF, 4 runs (2 to 15 atoms): 7 to 311 s each on 4 vCPUs (AMD EPYC).", "search by a learned potential (OrbMol-v2) plus a model of solvation, 3 runs (2 to 8 atoms): 11 to 142 s each on 4 vCPUs (AMD EPYC, Intel Xeon).", "def2-TZVPD single points in PySCF, in four functionals in SMD water, and in ωB97M-V also in C-PCM and a vacuum, 5 runs (2 to 15 atoms): 11 to 228 s each on 4 vCPUs (AMD EPYC, Intel Xeon)."]}